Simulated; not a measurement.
{"property": "XPS core-level shifts at a defect", "host": "In₀.₅Ga₀.₅As, with In and Ga in alternate (001) planes (the real alloy is mostly random)", "formula": "InGaAs2", "space_group": "P-4m2", "defect": "a vacancy of As next to a vacancy of In", "symbol": "v_As–v_In(0)", "charge": 0, "series": ["Core-level shifts of the host's atoms around native defects in In₀.₅Ga₀.₅As, with In and Ga in alternate (001) planes (the real alloy is mostly random)"], "method": "Every value is calculated by DFT, and not measured, in the plane-wave PAW program VASP 6.6.1. The cell has 216 sites, on a lattice from r²SCAN in our DFT code, with one mean-value k-point, a cutoff of 410 eV, a finer grid for the density than usual and the PAW files As_GW, Ga_GW and In. The Ga that gets a hole has Ga_d_GW instead, whose d shell is in the valence, both with the hole and without, but not in the relaxation or the table of atoms. The In that gets a hole has In_d instead, whose d shell is in the valence, both with the hole and without, but not in the relaxation or the table of atoms. The start is the lowest state of this charge in an earlier search of many sites, shapes and spins, in r²SCAN and HSE06. Its relaxation is in the meta-GGA r²SCAN, as a closed shell. That state's bonds, charges and core levels are used to choose at most three atoms, within 5.5 Å of the defect. On that structure, r²SCAN, the screened hybrid HSE06 and the GGA PBEsol give each one's binding energy as the difference of two total energies (ΔSCF), without and with a whole core hole. Its electron leaves the cell, the valence electrons relax, and the atoms and the other core electrons are held. The hole has no spin, and there is no spin–orbit coupling. Such an energy holds a constant of the PAW file, so only its shift is given, from a reference in the same supercell. Our own code aligns each cell with the perfect one by its far atoms' core levels, and takes out the potential of a charged defect's images, as Kumagai and Oba's point charges (Phys. Rev. B 89, 195205) in the crystal's calculated static permittivity. Bader charges are from critic2, with the smooth valence density summed in the whole density's basins, so they can differ from all-electron ones. The warm-ups start from neutral atoms' density, which in a charged cell draws a harmless warning from VASP's mixer (BRMIX).", "definitions": "A positive shift is to a higher binding energy. It's that between two peaks of one sample, with one Fermi level, in the limit of few defects. A defect that moves the Fermi level also moves all the peaks together, which isn't counted. A charged defect's own potential is counted, with no screening by free carriers or by a nearby defect of the other sign. The initial-state part is from the Kohn–Sham core level in the ground state, and the screening part is the rest, which is negative where the electrons screen the hole better than at the reference. The final state is the one that an SCF with a closed shell reached, and there are no satellites, widths or intensities. Few atoms lie beside a dilute defect, so a shift doesn't show that its peak could be seen. A small v is a vacancy.", "lab_check": "This method missed its lab check, whose mark was a mean miss of 25%. On 36 shifts of a host's atom with one or two known bonds changed, r²SCAN's mean miss was 0.63 eV, or 56% of the measured shifts' mean size (59% in HSE06 and 52% in PBEsol). Of the 34 that were measured at 0.3 eV or more, it gave 33 the right sign and 1 almost no shift, but it gave the smaller shift of Si–H in silicon the wrong sign. All are lines of O, C, Si, Ge or As, so no metal's line was checked, and none was measured at a lone defect in a bulk crystal. They are of the same bond at a surface, at an interface or in a film, where its strain, screening and charge differ. Our shift was too large in 13 of the 14 where our defect was charged (mostly O–H), and too small in 15 of the 22 where it was neutral. On 6 shifts between two forms of a guest, mostly in heavily doped or implanted samples, r²SCAN's mean miss was 2.55 eV (89%), with every sign right. Most of that miss is from two shifts in SiO₂ between forms of opposite charge, which it made about 2.5 times too large.", "known_error": "In our tests in r²SCAN, a cell about twice as large moved 35 shifts at 16 charged defects by a mean 0.02 eV (1.5% of their mean size) and at most 0.08, and 12 shifts at 6 neutral ones by a mean 0.04 eV (6%) and at most 0.15, at a deep defect in silicon. A cutoff of 600 eV with harder PAW files for the light elements moved 20 shifts by a mean 0.01 eV (0.7%). Like atoms' core levels in the perfect cells differ by up to 0.04 eV, and mostly by under 0.01, so a shift of under 0.1 eV means little. Searching 61 defects again, with three times the random moves, found a lower state at 7 of their 183 stable charges (4%).", "notes": ["With one k-point, atoms that should be alike beside a deep defect in silicon can differ in their places and shifts, and the most shifted of them is the one given. This host's narrow gap probably gives it the same error.", "This PAW file for As freezes the shallow 3d shell that holds the hole, which can put its shifts off, above all beside O or F. "], "lines": [{"line": "As 3d", "atom": "As2", "which": "the As whose bonds the defect changes most, or one of several such, which is on or near a site of its own, 2.2 Å from the nearest part of the defect", "neighbours_in_r²SCAN": "2 Ga at 2.44 to 2.46 Å and 1 In at 2.60 Å", "Bader_charge_in_r²SCAN_e": -0.53, "against": "the line of As in the perfect crystal", "shift_eV": {"r²SCAN": -0.6, "HSE06": -0.63, "PBEsol": -0.54}, "agreement_between_methods": "The three methods agree on the sign. They span 0.09 eV, or 15% of their mean size.", "parts_in_r²SCAN_eV": {"initial_state": -0.6, "screening": 0.0}, "alignment_and_images_included_in_r²SCAN_eV": -0.08, "reference_sites_in_r²SCAN": [{"neighbours": "2 Ga at 2.48 Å and 2 In at 2.63 Å", "Bader_charge_e": -0.69}]}, {"line": "In 3d", "atom": "In6", "which": "the In whose bonds the defect changes most, or one of several such, which is on or near a site of its own, 3.1 Å from the nearest part of the defect", "neighbours_in_r²SCAN": "3 As at 2.57 to 2.60 Å", "Bader_charge_in_r²SCAN_e": 0.67, "against": "the line of In in the perfect crystal", "note": "With the hole the lowest empty level lies only 0.13 eV in r²SCAN and 0.09 eV in PBEsol above the highest filled one, at this k-point. So some charge may have fallen towards that hole, or another final state may lie close by, and this shift is less sure.", "shift_eV": {"r²SCAN": 0.61, "HSE06": 0.69, "PBEsol": 0.54}, "agreement_between_methods": "The three methods agree on the sign. They span 0.15 eV, or 24% of their mean size.", "parts_in_r²SCAN_eV": {"initial_state": 0.64, "screening": -0.03}, "alignment_and_images_included_in_r²SCAN_eV": -0.08, "reference_sites_in_r²SCAN": [{"neighbours": "4 As at 2.63 Å", "Bader_charge_e": 0.71}]}, {"line": "Ga 2p", "atom": "Ga4", "which": "the Ga whose bonds the defect changes most, or one of several such, which is on or near a site of its own, 3.1 Å from the nearest part of the defect", "neighbours_in_r²SCAN": "3 As at 2.40 to 2.42 Å", "Bader_charge_in_r²SCAN_e": 0.62, "against": "the line of Ga in the perfect crystal", "shift_eV": {"r²SCAN": 0.45, "HSE06": 0.56, "PBEsol": 0.38}, "agreement_between_methods": "The three methods agree on the sign. They span 0.18 eV, or 39% of their mean size.", "parts_in_r²SCAN_eV": {"initial_state": 0.56, "screening": -0.11}, "alignment_and_images_included_in_r²SCAN_eV": -0.08, "reference_sites_in_r²SCAN": [{"neighbours": "4 As at 2.48 Å", "Bader_charge_e": 0.68}]}], "structure_in_r²SCAN": {"shape": "A 4-fold site of In is empty. A 4-fold site of As is empty. The two empty sites are 2.62 Å apart.", "largest_force_eV_per_Å": 0.02, "triplet_above_the_closed_shell_at_this_structure_and_k_point_eV": 0.94, "primitive_cell_Å": ["4.1530 0.0000 0.0000", "0.0000 4.1530 0.0000", "0.0000 0.0000 5.9224"], "supercell_matrix": [[3, -3, 0], [3, 3, 0], [0, 0, 3]], "nearest_image_Å": 17.6}, "run_times": ["r²SCAN relaxation in VASP, with core levels and a triplet's single point (214 atoms): 1,833 s on 16 vCPUs (Intel Xeon).", "r²SCAN relaxation of the perfect cell in VASP, with core levels (216 atoms): 1,506 s on 16 vCPUs (AMD EPYC).", "r²SCAN single point in VASP, and its Bader charges in critic2, 2 runs (214 to 216 atoms): 702 to 931 s each on 16 vCPUs (AMD EPYC, Intel Xeon).", "r²SCAN single points without a core hole and with each, in VASP, from a semilocal warm-up, 6 runs (214 to 216 atoms): 770 to 2,987 s each on 16 vCPUs (AMD EPYC).", "HSE06 single point without a core hole, in VASP, from a semilocal warm-up, 6 runs (214 to 216 atoms): 2,165 to 4,923 s each on 16 vCPUs (AMD EPYC).", "HSE06 single point with a core hole, in VASP, from a semilocal warm-up, 6 runs (214 to 216 atoms): 2,270 to 3,752 s each on 16 vCPUs (AMD EPYC).", "PBEsol single points without a core hole and with each, in VASP, from a semilocal warm-up, 6 runs (214 to 216 atoms): 593 to 1,661 s each on 16 vCPUs (AMD EPYC).", "PBEsol single point without a core hole, in VASP, from a semilocal warm-up (216 atoms): 262 s on 16 vCPUs (AMD EPYC)."]}